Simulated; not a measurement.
{"formula": "WFeSi", "space_group": "F-43m", "property": "spin–orbit splittings at the band edges", "method": {"name": "r²SCAN with spin–orbit coupling", "program": "dft", "known_error": "In our tests on 11 semiconductors with no atom heavier than tellurium, r²SCAN's split-off energies were typically 5% under the measured ones (in Carrier and Wei, arXiv:cond-mat/0403409), while its gaps are usually too narrow, and its spin splittings have had only one test against measurement (Sakano et al., arXiv:1205.3005)."}, "notes": ["The bands, and so the gap, were made self-consistent with spin–orbit coupling, with no atom moved.", "Coordinates of k are in the reciprocal axes of the conventional cell.", "The remaining notes are on the crystal's structure and ground state.", "r²SCAN puts the magnetic metals Cr, Fe and Co too low in energy beside many of their compounds, so one that has been made can seem unstable, most of all where that element is among its competing phases.", "In an intermetallic compound, boride, carbide or silicide of a transition metal, the gap in r²SCAN can be too wide as well as too narrow."], "caution": "Some of these results are doubtful; see the notes after them.", "structure": {"cell": {"a": 5.512}, "sites": [["W", "4a", 0, 0, 0], ["Fe", "4c", 0.25, 0.25, 0.25], ["Si", "4b", 0.5, 0.5, 0.5]], "relaxed_in": "r²SCAN", "starting_structure": "a calculated one from the Materials Project"}, "values": {"r²SCAN_gap_without_the_coupling_eV": 0.17, "r²SCAN_gap_with_the_coupling_eV": 0.18, "valence_top_at": "near k = (0.49, 0.49, 0.49)", "conduction_bottom_at": "X", "valence_spin_splitting_meV": 13, "valence_spin_splitting_coefficient_α_eV_Å": 0.23, "conduction_spin_splitting_meV": 0, "conduction_spin_splitting_coefficient_α_eV_Å": 0.26}, "ground_state": {"method": "r²SCAN", "program": "dft", "energy_above_hull_meV_per_atom": 97, "magnetic_order": "none"}, "notes_on_the_results": {"notes": ["r²SCAN's gap with the coupling, 0.18 eV, is well under HSE06's with spin–orbit coupling, 0.58, which can make the spin splittings many times too large.", "Without the coupling, neither edge is a threefold level that lies clear of the other bands, so no split-off energy is given.", "Spins at the valence edge: the band's two branches lie 13 meV apart. The edge lies 0.027 Å⁻¹ from L, where time reversal makes them meet, and 2.2 meV higher than the band there. Near L they part by 2αk, with a linear coefficient α of 0.23 eV Å along [1 1 1] and next to nothing across it. The two branches carry next to no spin.", "Spins at the conduction edge: the band's two branches lie within 1 meV of each other. Near X they part by 2αk, with a linear coefficient α of 0.26 eV Å across [1 0 0] and next to nothing along it. The spins turn the opposite way to k as k goes round the point, in Dresselhaus's pattern. Their component along any one axis makes up at most 50% of their squared length, with each direction of k weighted by its splitting squared. The points that are equivalent to it, or nearly, have other axes, and over them all the share is 33%. Rashba's pattern makes up 0% of the spins' squared length, with the same weights.", "The remaining notes are on the crystal's structure and ground state.", "The crystal lies 97 meV per atom above another structure of this formula, one from our own calculations in space group Cmcm."]}, "run_times": {"this_property": ["r²SCAN+SOC single point with band energies (3 atoms, 7×7×7 k-mesh, with a search for the band edges over many further k-points): 9 s on 4 vCPUs (AMD EPYC)."]}}